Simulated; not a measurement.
{"formula": "Ag5AuF4", "space_group": "Cm", "property": "band gap under pressure", "method": {"name": "r²SCAN, from cells of slightly less and more volume with the shape and atoms relaxed, at 0 K", "program": "dft", "known_error": "In our tests of r²SCAN on nine mostly stiff crystals without moments, the gap's dE/d ln V was on average 1.0 eV from the measured one and its dE/dP 7 meV per GPa, though a soft crystal's error per GPa can be many times that."}, "notes": ["The slopes leave out spin–orbit coupling, which can change them.", "The remaining notes are on the crystal's structure and ground state.", "r²SCAN puts Cu's and Ag's filled d levels too high, so such a compound's gap is typically 1 to 2 eV too narrow, and can close."], "values": {"gap_slope_with_pressure_meV_per_GPa": -43.9, "gap_slope_with_log_volume_eV": 3.18, "least_direct_gap_slope_with_log_volume_eV": 3.13, "hydrostatic_bulk_modulus_GPa": 72.3}, "structure": {"cell": {"a": 6.188, "b": 10.458, "c": 5.45, "beta": 113.61}, "sites": [["Ag", "2a", 0, 0, 0], ["Ag", "4b", 0.0274, 0.1349, 0.4536], ["Ag", "4b", 0.1131, 0.3658, 0.9967], ["Au", "2a", 0.6495, 0, 0.4417], ["F", "4b", 0.2151, 0.1606, 0.9241], ["F", "4b", 0.4183, 0.1554, 0.5295]], "relaxed_in": "r²SCAN", "starting_structure": "a calculated one from the Alexandria database"}, "ground_state": {"method": "r²SCAN", "program": "dft", "energy_above_hull_meV_per_atom": 36, "band_gap_eV": 1.15, "band_gap_with_spin_orbit_eV": 1.05, "magnetic_order": "none"}, "notes_on_the_results": {"notes": ["With 2% less and more volume (steps of 0.02 in ln V), and the shape and atoms relaxed, the pressure changes by +1.53 and −1.36 GPa, which is a bulk modulus of 72.3 GPa. Each 1% of volume changes a by 0.12%, b by 0.29% and c by 0.67%, and the angles too.", "The r²SCAN gap changes by −61 meV when squeezed and by +66 meV when stretched, so dE/d ln V is 3.18 eV and dE/dP is −43.9 meV per GPa.", "The least direct gap changes by −60 meV when squeezed and by +65 meV when stretched, so its dE/d ln V is 3.13 eV and its dE/dP is −43.2 meV per GPa."]}, "run_times": {"this_property": ["r²SCAN relaxation in a fixed cell, 9 runs (10 atoms, 252 k-points): from 14 s (1 step) to 29 s (4 steps) on 16 vCPUs (AMD EPYC), summing to 3.5 min.", "r²SCAN single point with band energies, 3 runs (10 atoms): from 27 s (80 k-points, bands at 69 k-points) to 29 s (60 k-points, bands at 70 k-points) on 4 vCPUs (AMD EPYC), summing to 84 s.", "Together these used 62 vCPU-minutes."]}}